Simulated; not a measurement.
{"formula": "NdCuS2", "space_group": "P2_1/c", "property": "point defect", "of": {"defect": "S vacancy", "site": ["S", "4e", 0.4128, 0.1154, 0.7239]}, "method": {"name": "DD-RSH-CAM supercell at one k-point, with the atoms held where r²SCAN left them after a search in PBEsol, and corrected for its size", "program": "VASP 6.6.1, with our DFT code for the band gap and the permittivities, our DFT code for the step to the valence-band top, and pydefect 0.10.1 for the correction", "known_error": "Seven anion vacancies' levels were 0.2 eV from measured ones on average. Any check of this hybrid's levels against measurement, here or in the notes, used r²SCAN's step from the supercell's highest filled level to the valence-band top. None was repeated with the hybrid's own step, which is used here. That step is calculated in our DFT code, and is taken to be the same in VASP."}, "notes": ["Only the nearest neighbours are listed, so longer bonds may be left out.", "The remaining notes are on the crystal's structure and ground state.", "Nd is calculated as trivalent, with its 4f electrons held in the core, so their moment and levels are left out. Its PAW file is pslibrary's, regenerated with an added f projector that was set by agreement with VASP.", "r²SCAN puts Cu's and Ag's filled d levels too high, so such a compound's gap is typically 0.6 to 1.1 eV too narrow, and can close."], "caution": "Some of these results are doubtful; see the notes after them.", "values": {"host_band_gap_eV": 2.33, "stable_charges": null, "transition_levels": [{"charges": "+2/0", "above_valence_band_eV": 1.2, "below_conduction_band_eV": 1.13}, {"charges": "0/-1", "above_valence_band_eV": null, "below_conduction_band_eV": null}, {"charges": "-1/-2", "above_valence_band_eV": null, "below_conduction_band_eV": null}]}, "structure": {"cell": {"a": 6.522, "b": 7.19, "c": 6.863, "beta": 97.74}, "sites": [["Nd", "4e", 0.191, 0.0514, 0.3013], ["Cu", "4e", 0.4232, 0.6594, 0.4465], ["S", "4e", 0.0861, 0.7256, 0.4983], ["S", "4e", 0.4128, 0.1154, 0.7239]], "relaxed_in": "r²SCAN", "starting_structure": "a measured one from the Crystallography Open Database"}, "ground_state": {"method": "r²SCAN", "program": "our DFT code", "energy_above_hull_meV_per_atom": 0, "magnetic_order_without_4f_moments": "none"}, "notes_on_the_results": {"notes": ["Charges from +2 to −2 were calculated, in a supercell of 48 atoms whose images lie 9.7 Å apart. There, at one mean-value k-point, away from Γ, VASP relaxed twelve defect structures with PBEsol, and then, with r²SCAN, the best at each charge that the defect held. A relaxation stops, often at its first step in the second functional, once it is predicted to gain under 4 meV more in the first or 8 meV in the second, and that gain is counted. One that runs out of steps may have up to 50 meV left. The size correction (after Kumagai and Oba) uses a static permittivity of 16.0 to 19.3 by axis. Of two sites it is on one that may not be the lowest, since their order in PBEsol at a charge of +2 turns on where the size correction is centred. Its other charges were started only there, and on another site its levels may differ.", "VASP then ran DD-RSH-CAM on five of the defect's structures and on the perfect cell, with the atoms held. Those are the states that were stable in r²SCAN or might become so, and the hybrid hasn't tested any other charge. The valence-band top is the perfect cell's highest level, moved by DD-RSH-CAM's own step from its k-point to the true top, and the gap of 2.3 eV is DD-RSH-CAM's by our DFT code. The 4f electrons of Nd are held in the core, so any band edge, level or trapping that they would bring is left out. The step from the perfect cell's highest filled level to the valence-band top is 0.32 eV, by two DD-RSH-CAM runs in our DFT code on r²SCAN's structures: the perfect supercell at its one k-point, and the crystal's own cell on a k-mesh. Having only one k-point shifts that level, usually downwards through the exact exchange, and counting the step from it cancels that error. DD-RSH-CAM's share of exact exchange falls from 100% at short range to 12% at long range, which is the inverse of the crystal's electronic permittivity, and is half way between at 0.4 Å. In our tests DD-RSH-CAM gives Cu₂O its measured gap, but makes those of CuCl, CuBr and CuI 0.5 to 0.8 eV too wide.", "The level (+2/0) lies 1.20 eV above the valence-band top and 1.13 eV below the conduction-band bottom. It takes more than one electron at once (negative U), and there the charge +1 lies 0.19 eV higher.", "At a charge of +2, one Cu atom nearby moves 1.2 Å away from the site, and then has 4 S at 2.23 to 2.49 Å. At a charge of 0, its 3 nearest Cu (at first 2.34 to 2.49 Å away) move by 0.2 to 0.6 Å inwards. At a charge of −1, with one unpaired electron and 50% of the atoms' spin on two Nd and three Cu, its 3 nearest Cu (at first 2.34 to 2.49 Å away) move by 0.2 to 0.7 Å inwards. At a charge of −2, its 3 nearest Cu (at first 2.34 to 2.49 Å away) move about 0.2 Å inwards.", "The charge −1 is stable by only 0.07 eV, which is within this method's error, so it may not be stable at all.", "Separate calculations, on this crystal or similar ones, suggest that, at a charge of −2, the vacancy may have a lower structure than this search found, in which an atom of another element has left its own site for the empty one. So the values that this is estimated to change most aren't given, and others may be off by some tenths of an eV. The other values and notes are for the structures that were found, which may persist behind a barrier that wasn't calculated.", "The remaining notes are on the crystal's structure and ground state.", "Learned potentials relaxed some other structures of this formula and put them higher, and DFT didn't calculate them, so one may still be lower."]}, "run_times": {"this_property": ["Our DFT code, r²SCAN DFPT permittivity and Born charges with their ground state (16 atoms, 90 k-points, 384-point k-mesh for the field's response in a reduced basis): 7.3 min on 16 vCPUs (AMD EPYC).", "Our DFT code, RPA@r²SCAN dielectric matrix at one q-point with its ground state (16 atoms, 2 k-points, 1,330 empty bands, 150 eV screening cutoff): 25 s on 16 vCPUs (AMD EPYC).", "Our DFT code, DD-RSH-CAM single point (16 atoms, 54 k-points): 5.4 min on 16 vCPUs (Intel Xeon).", "Our DFT code, DD-RSH-CAM's screened stand-in single point with band energies (16 atoms, 54 k-points, bands at 1 k-point): 2.2 min on 16 vCPUs (AMD EPYC).", "Our DFT code, r²SCAN single point (16 atoms, 36 k-points): 8 s on 4 vCPUs (AMD EPYC 9R45).", "Our DFT code, HSE06 single point with band energies (16 atoms, 54 k-points, bands at 1 k-point): 3.1 min on 16 vCPUs (AMD EPYC).", "Our DFT code, r²SCAN single point with band energies (16 atoms, 60 k-points, bands at 4 k-points): 22 s on 4 vCPUs (AMD EPYC).", "Our DFT code, r²SCAN DFPT Γ-point phonons, permittivity and Born charges with their ground state (16 atoms, 90 k-points, 384-point k-mesh for the field's response in a reduced basis): 13 min on 16 vCPUs (AMD EPYC).", "pydefect, finite-size charge corrections, 18 runs: 2 to 3 s each on 4 vCPUs (AMD EPYC), summing to 41 s.", "Our DFT code, DD-RSH-CAM single point of the perfect supercell for the step to the valence-band top (48 atoms, 1 k-point): 39 s on 16 vCPUs (Intel Xeon).", "Our DFT code, DD-RSH-CAM single point with band edges for the step to the valence-band top (16 atoms, 64 k-points): 73 s on 16 vCPUs (Intel Xeon).", "Its runs, timed or not, include those on the perfect crystal, and the semilocal search for the defect's structures."]}}